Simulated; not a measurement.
{"formula": "MgSiO3", "space_group": "C2/c", "property": "point defect", "of": {"defect": "N on O's site", "site": ["O", "8f", 0.1513, 0.4709, 0.8827]}, "method": {"name": "r²SCAN supercell at one k-point, searched from several starting structures in PBEsol, relaxed in VASP, given its energies by single points in our DFT code, corrected for its size, and set against HSE06's band edges", "program": "VASP 6.6.1 for the supercells' structures, with our DFT code for their energies, our DFT code for the band edges and the permittivity, and pydefect 0.10.1 for the correction", "known_error": "Twenty-four acceptors' levels were 0.26 eV from measured ones on average, and mostly too deep; formation energies were 0.5 eV off for Schottky and Frenkel pairs, nearly all in halides, and a like calculation of neutral oxygen vacancies was 0.8 eV off. All those tests but the oxygen vacancies' had VASP's energies for the supercells, and not our DFT code's. The cells weren't relaxed again in our DFT code, which would usually change the energies only slightly. A capture's relaxation and emission peak are more sensitive to that."}, "notes": ["The remaining notes are on the crystal's structure and ground state.", "The gap in r²SCAN is typically 20 to 30% too narrow, by our tests."], "caution": "Some of these results are doubtful; see the notes after them.", "structure": {"cell": {"a": 10.064, "b": 8.719, "c": 5.309, "beta": 112.5}, "sites": [["Mg", "4e", 0, 0.0976, 0.25], ["Mg", "4e", 0, 0.7378, 0.25], ["Si", "8f", 0.2081, 0.4097, 0.2039], ["O", "8f", 0.1183, 0.0931, 0.6647], ["O", "8f", 0.1222, 0.2521, 0.1579], ["O", "8f", 0.1513, 0.4709, 0.8827]], "relaxed_in": "r²SCAN", "starting_structure": "a calculated one from the Materials Project"}, "values": {"host_band_gap_eV": 6.58, "stable_charges": [1, 0, -1], "transition_levels": [{"charges": "+1/0", "above_valence_band_eV": null, "below_conduction_band_eV": null}, {"charges": "0/-1", "above_valence_band_eV": 2.78, "below_conduction_band_eV": 3.8}], "formation_energy_with_fermi_level_at_valence_band_top_eV": {"+1": null, "0": 2.35, "-1": 5.13}, "formation_energy_with_fermi_level_in_mid_gap_eV": 1.84, "growth_for_these_energies": {"favours_the_defect": "most", "chemical_potentials_from_elements_at_0_K_eV": {"N": -1.03, "O": -3.68}, "in_equilibrium_with": ["N₂ gas at 1000 K and 1 bar", "solid SiO₂ from the Materials Project", "solid Si₂ON₂ from the Materials Project"]}, "unpaired_electrons": {"+1": null, "0": 1, "-1": 0}, "capture_of_a_carrier": {"charge_before": 0, "captures": "electron", "zero_phonon_line_eV": 3.8, "relaxation_energy_eV": 1.37, "mean_phonon_energy_meV": 88, "huang_rhys_factor": null, "classical_barrier_to_nonradiative_capture_eV": null, "emission_peak_if_radiative_eV": 2.43, "emission_width_at_300_K_eV": 0.85}}, "ground_state": {"method": "r²SCAN", "program": "our DFT code", "energy_above_hull_meV_per_atom": 7, "magnetic_order": "none"}, "notes_on_the_results": {"notes": ["Charges from +1 to −1 were calculated, in a supercell of 80 atoms whose images lie 10.1 Å apart. There, at one mean-value k-point, away from Γ, VASP relaxed eleven defect structures with PBEsol, and then, with r²SCAN, the best at each charge that the defect held. A relaxation stops, often at its first step in the second functional, once it is predicted to gain under 4 meV more in the first or 8 meV in the second, and that gain is counted. One that runs out of steps may have up to 50 meV left. The size correction (after Kumagai and Oba) uses a static permittivity of 6.0 to 7.0 by axis. Of three sites it is on the one that is lowest at a charge of −1, by 0.88 and 1.28 eV in PBEsol. Its other charges were started only there, and on another site its levels may differ.", "Aligned by the mean electrostatic potential, HSE06's valence-band top lies 0.87 eV below r²SCAN's, and its conduction-band bottom 0.24 eV above r²SCAN's, whose gap is 5.47 eV with the supercell's settings. Unless it is said below, a deep level stays put while those edges move, so its depth changes by that edge's shift.", "The formation energies and levels are from single points in our DFT code with r²SCAN, at the same k-point, on the structures that VASP relaxed: the perfect cell's and the defect's at charges of +1, 0 and −1. The elements' energies are our DFT code's too, as the chemical potentials are. The structures, the spins, the orbitals that decide which states count and the relaxation that follows a capture are VASP's. So are r²SCAN's own gap and band edges above, and the energy by which the perfect crystal traps a carrier, which therefore compares only roughly with the energies here.", "At a charge of −1, it has 2 Si at 1.65 Å and 1 Mg at 2.09 Å, where O had 2 Si at 1.66 Å and 1 Mg at 2.30 Å. At a charge of 0, with one unpaired electron and 74% of the atoms' spin on one N, it has 2 Si at 1.72 to 1.75 Å and 1 Mg at 2.20 Å, where O had 2 Si at 1.66 Å and 1 Mg at 2.30 Å. At a charge of +1, it has 1 O at 1.56 Å, 2 Si at 1.79 to 1.85 Å and 1 Mg at 2.32 Å, where O had 2 Si at 1.66 Å and 1 Mg at 2.30 Å, and lies 0.7 Å off the site, and one O atom has moved 0.9 Å towards the defect's site.", "At a charge of 0 the defect can capture an electron from the conduction-band bottom, which frees 3.80 eV. The atoms then move, by 1.7 amu^½ Å in mass-weighted distance, and give 1.37 eV to phonons, so the emission peaks at 2.43 eV. Of that relaxation, 0.47 eV is the correction for the cell's size, mostly for the ions' polarisation beyond it. The motion and its forces are only those within the cell. By the forces that set off that motion, the phonons' mean energy is 88 meV. That makes the band 0.82 eV wide at half its height in the cold, and 0.85 eV at 300 K. The classical barrier to capture and the Huang–Rhys factor are too sensitive to the small forces that were left on the initial structure to be given. Any error in HSE06's gap passes into these energies. Stiff modes rule the phonons' mean energy, so a Huang–Rhys factor made from it would be a lower bound. In our tests in GaN, this method's emission peaks were 0.15 to 0.9 eV too low.", "N₂ and O₂ are taken as no richer than at 1000 K and 1 bar, and all else is at 0 K. With the Fermi level less than 1.45 eV below the conduction-band bottom its energy is below zero, so it would form until it had pushed the Fermi level back.", "By this method, the last hole at a charge of +1 is bound hardly more deeply, if at all, than one that traps itself in the perfect crystal, which gains 0.91 eV with its self-interaction avoided. So it may belong or pass to the host, and that charge may not be stable. Only the nearest neighbours are listed, so longer bonds may be left out. HSE06 often makes so wide a gap too narrow, by a few tenths of an eV or, in the widest, by over 2 eV, so levels may lie further from one edge or both than is given, and one just inside the true gap may be missed. The edges' error also passes into the formation energies of charged states, and of those with a shallow or localised carrier.", "With two or more holes, this defect may have a lower structure than the search found, since the atoms around it can then bond or move in more ways than were tried. So the values that this is likeliest to change aren't given, and the others are for the structures that were found.", "The remaining notes are on the crystal's structure and ground state.", "The crystal lies 7 meV per atom above another structure of this formula, a measured one (COD 1548551) in space group P2_1/c."]}, "run_times": {"this_property": ["Our DFT code, r²SCAN single point, 5 runs: from 10 s (20 atoms, 45 k-points) to 33 s (80 atoms, 1 k-point, spin-polarised) on 4 vCPUs, summing to 1.7 min.", "Our DFT code, HSE06 single point with band energies (20 atoms, 30 k-points, bands at 1 k-point): 41 s on 16 vCPUs (AMD EPYC).", "Our DFT code, r²SCAN single point with band energies (20 atoms, 100 k-points, bands at 4 k-points): 12 s on 4 vCPUs (AMD EPYC).", "Our DFT code, r²SCAN DFPT Γ-point phonons, permittivity and Born charges with their ground state (20 atoms, 45 k-points, further k-points of its own for the field's response): 2.0 min on 4 vCPUs (Intel Xeon Platinum 8488C).", "pydefect, finite-size charge corrections, 12 runs: 2 to 3 s each on 4 vCPUs (AMD EPYC), summing to 33 s.", "Its runs, timed or not, include those on the perfect crystal, and any on an element, but not those behind its hull of competing phases."]}}